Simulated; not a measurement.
{"formula": "PtGeS4", "space_group": "C2/m", "property": "lattice thermal conductivity", "of": {"temperature_K": 600}, "method": {"name": "the phonons' Boltzmann equation with three-phonon, four-phonon and isotope scattering, and wave-like tunnelling between branches, on forces from r²SCAN+rVV10", "program": "The DFT code, phono3py 4.13 and FourPhonon 1.3, with our own scripts for the force constants", "known_error": "In our test of r²SCAN+rVV10 near 300 K on 14 crystals of layers or chains, and none of molecules, it was typically a factor of 1.4 from the measured value, and mostly too high."}, "notes": ["The conductivity is a mean over directions, for the perfect lattice as it is at 0 K, whether or not that survives to this temperature.", "The force constants were fitted to the forces in 244 randomly displaced supercells, with Born charges found by perturbation theory with r²SCAN.", "Across weak bonds the value is the least sure: in three layered crystals, other random supercells moved it by 11 to 24%, and the ratio of the best direction to the worst by up to 37%.", "The strongest bonds set the cubic forces' share, which says little of a loosely held atom.", "The carriers' medians are weighted by the heat that each mode carries, and that of the free path needn't be the product of the other two. These medians follow whichever modes still carry the heat, so more scattering can raise them.", "The carriers' speed along a direction is only its part that way, and the figures that name no direction are of the mean.", "Branches are counted from the lowest at each wavevector.", "The phonons' mesh has 2,090 wavevectors, and a listed mode's share of the heat is that of all its equivalent wavevectors together. The modes nearest Γ also stand for the longer waves that the mesh misses, so their shares, and those of the lowest frequencies, depend on the mesh.", "Tunnelling between branches is in the conductivity, and is left out of the shares of the heat and of the medians.", "The grains' walls are taken to scatter every phonon. The values by axis within one grain include tunnelling.", "The crystal is taken as perfectly ordered, and any mixing of its elements on one kind of site, as in a solid solution, would usually lower the conductivity, and greatly if their masses differ widely.", "An element's sites are numbered in the order in which the structure lists them.", "Wavevectors q are in the reciprocal axes of the conventional cell.", "The values leave out spin–orbit coupling.", "The remaining notes are on the crystal's structure and ground state.", "The gap in r²SCAN+rVV10 is typically 20 to 30% too narrow, by our tests."], "structure": {"cell": {"a": 11.443, "b": 3.477, "c": 5.988, "beta": 100.33}, "sites": [["Pt", "2a", 0, 0, 0], ["Ge", "2d", 0, 0.5, 0.5], ["S", "4i", 0.1191, 0, 0.3687], ["S", "4i", 0.3859, 0, 0.1257]], "relaxed_in": "r²SCAN+rVV10", "starting_structure": "a calculated one from the Alexandria database"}, "values": {"conductivity_W_per_m_K": 11, "conductivity_by_axis_W_per_m_K": {"a": 1.8, "b": 16, "c": 15}, "principal_conductivities_W_per_m_K": [1.4, 15, 16], "isotopically_pure_conductivity_W_per_m_K": 11, "conductivity_in_100_nm_grains_W_per_m_K": 6.8, "conductivity_by_axis_within_one_100_nm_grain_W_per_m_K": {"a": 0.97, "b": 10, "c": 9.3}, "frequency_below_which_heat_is_carried_in_100_nm_grains_cm-1": {"50%": 81, "90%": 160}, "percent_of_heat_by_the_lowest_three_branches_in_100_nm_grains": 75, "lattice_thermal_diffusivity_mm2_per_s": 5.3, "isochoric_heat_capacity_MJ_per_m3_K": 2.05, "heat_carriers": {"median_free_path_nm": 42, "median_speed_km_per_s": 3.2, "median_lifetime_ps": 11, "percent_of_heat_capacity_that_carries_half_the_heat": 2.2}, "heat_carriers_along_the_best_direction": {"median_speed_km_per_s": 2.9, "median_lifetime_ps": 8.9, "percent_of_heat_capacity_that_carries_half_the_heat": 1.6}, "heat_carriers_along_the_worst_direction": {"median_speed_km_per_s": 1.5, "median_lifetime_ps": 49, "percent_of_heat_capacity_that_carries_half_the_heat": 0.1}, "frequency_below_which_heat_is_carried_cm-1": {"50%": 64, "90%": 142}, "percent_of_heat_by_frequency_cm-1": {"0 to 40": 27, "40 to 60": 18, "60 to 80": 17, "80 to 100": 14, "100 to 120": 9, "120 to 140": 6, "140 to 160": 4, "160 to 180": 2, "over 180": 5}, "percent_of_heat_by_branch": {"1": 19, "2": 24, "3": 40, "4": 9, "5": 4, "6": 2, "7 to 18": 3}, "modes_that_carry_the_most_heat": [{"branch": 3, "at": "q = (1/5, 1/19, 0)", "equivalent_wavevectors": 4, "frequency_cm-1": 30, "speed_km_per_s": 5.2, "lifetime_ps": 82, "percent_of_heat": 2.5}, {"branch": 3, "at": "q = (0, 0, 1/11)", "equivalent_wavevectors": 2, "frequency_cm-1": 30, "speed_km_per_s": 5.9, "lifetime_ps": 100, "percent_of_heat": 2.1}, {"branch": 3, "at": "q = (0, 1/19, 0)", "equivalent_wavevectors": 2, "frequency_cm-1": 28, "speed_km_per_s": 5.6, "lifetime_ps": 100, "percent_of_heat": 1.9}, {"branch": 3, "at": "q = (1/5, 0, −1/11)", "equivalent_wavevectors": 2, "frequency_cm-1": 31, "speed_km_per_s": 5.7, "lifetime_ps": 84, "percent_of_heat": 1.7}, {"branch": 3, "at": "q = (1/5, 0, 1/11)", "equivalent_wavevectors": 2, "frequency_cm-1": 32, "speed_km_per_s": 5.4, "lifetime_ps": 69, "percent_of_heat": 1.1}, {"branch": 3, "at": "q = (0, 1/19, 1/11)", "equivalent_wavevectors": 4, "frequency_cm-1": 42, "speed_km_per_s": 5.7, "lifetime_ps": 29, "percent_of_heat": 1.0}, {"branch": 2, "at": "q = (0, 1/19, 1/11)", "equivalent_wavevectors": 4, "frequency_cm-1": 26, "speed_km_per_s": 3.5, "lifetime_ps": 72, "percent_of_heat": 0.9}, {"branch": 3, "at": "q = (1/5, 1/19, −1/11)", "equivalent_wavevectors": 4, "frequency_cm-1": 42, "speed_km_per_s": 5.5, "lifetime_ps": 26, "percent_of_heat": 0.9}], "heat_capacity_weighted_anharmonic_linewidth_percent_of_frequency": 1.6, "cubic_forces_at_classical_thermal_displacements_percent_of_harmonic": 19, "four_phonon_percent_of_heat_carrying_phonons_scattering": 6, "tunnelling_percent_of_conductivity": 1}, "ground_state": {"method": "r²SCAN+rVV10", "program": "dft", "energy_above_hull_meV_per_atom": 12, "magnetic_order": "none"}, "notes_on_the_results": {"notes": ["The direction of the lowest principal value lies along the normal to b and c.", "The conductivity would be 8% higher without four-phonon scattering, and 8% lower in the relaxation-time approximation.", "Our own correction for the longest sound waves, which phono3py's mesh samples poorly, gives 7% of the conductivity.", "By the fitted force constants, the lowest optical mode at Γ is 131 cm⁻¹, with 56% of its kinetic energy on Ge, 27% on Pt and 17% on S (11% on S1); and the lowest mode of the waves that double the cell, at the zone-boundary point q = (1, 0, 0), is 28 cm⁻¹, moving the atoms mostly along b, with 50% of its kinetic energy on Pt, 31% on S (16% on S2 and 15% on S1) and 19% on Ge. Under 40 cm⁻¹ the fit can be off by tens of cm⁻¹, and can hide a weak instability. A mode can be low because its atoms are heavy, so these shares needn't show which atom is held most loosely.", "A separate calculation of its harmonic spectrum, by frozen waves, found no imaginary mode at its own wavevectors."]}, "run_times": {"this_property": ["Drawing of randomly displaced supercells: 2 s on 4 vCPUs (Intel Xeon).", "r²SCAN+rVV10 single point, 126 runs: from 9 s (18 atoms, 15 k-points) to 22 s (30 atoms, 10 k-points) on 4 vCPUs (AMD EPYC), summing to 30 min.", "r²SCAN+rVV10 single point, 122 runs: from 5 s (24 atoms, 18 k-points) to 13 s (30 atoms, 32 k-points) on 16 vCPUs (AMD EPYC), summing to 17 min.", "r²SCAN DFPT permittivity and Born charges with their ground state (6 atoms, 128 k-points, further k-points of its own for the field's response): 17 s on 16 vCPUs (AMD EPYC).", "phono3py and FourPhonon, phonon Boltzmann transport with three-phonon scattering and randomly sampled four-phonon processes, after a fit of force constants to given forces (6 atoms, 2,090 three-phonon q-points): 12 min on 16 vCPUs (AMD EPYC).", "Together these used 9.7 vCPU-hours."]}}